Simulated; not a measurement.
{"formula": "AgScF4", "space_group": "P2_1/c", "property": "refractive index and optical absorption", "method": {"name": "r²SCAN by independent particles, moved to HSE06's gap, without excitons, local fields, phonons or spin–orbit coupling", "program": "dft", "known_error": "In our tests on 54 crystals with direct gaps over 1.2 eV, it missed the refractive index measured below the gap by 3% on average, while Abbe numbers were about a quarter too high, and absorption near the edge was often only half the measured."}, "notes": ["The onsets rest on HSE06's gap, which is too narrow in such halides, and leave out excitons, which lower a real edge and so take back part of that error. In our tests on five, that gap lay from 1.5 eV under the measured edge of absorption to 0.3 above it.", "The remaining notes are on the crystal's structure and ground state.", "r²SCAN puts Cu's and Ag's filled d levels too high, so such a compound's gap is typically 1 to 2 eV too narrow, and can close."], "structure": {"cell": {"a": 5.923, "b": 5.212, "c": 5.621, "beta": 99.41}, "sites": [["Ag", "2a", 0, 0, 0], ["Sc", "2d", 0.5, 0, 0.5], ["F", "4e", 0.1905, 0.1426, 0.3977], ["F", "4e", 0.3978, 0.6931, 0.2809]], "relaxed_in": "r²SCAN", "starting_structure": "a calculated one from the Open Quantum Materials Database"}, "values": {"refractive_index_at_long_wavelengths": 1.58, "electronic_permittivity": 2.49, "refractive_index_at_589_nm": 1.59, "refractive_index_at_589_nm_by_polarisation": {"at 16° from c": 1.57, "along b": 1.58, "at 26° from a": 1.63}, "birefringence_at_long_wavelengths": 0.055, "birefringence_at_589_nm": 0.059, "abbe_number": 57, "onset_of_direct_absorption_at_1_per_μm_eV": 5.22, "onset_above_band_gap_eV": 0.97, "onset_of_direct_absorption_at_10_per_μm_eV": 5.95, "direct_absorption_at_589_nm_per_μm": 0, "efficiency_of_an_ideal_solar_cell_0.5_μm_thick_by_direct_absorption_percent": 0.0}, "ground_state": {"method": "r²SCAN", "program": "dft", "energy_above_hull_meV_per_atom": 25, "magnetic_order": "none"}, "notes_on_the_results": {"notes": ["Every transition is moved up by 1.51 eV, which makes the least direct gap 4.38 eV, as in HSE06. The band gap in HSE06 is 4.25 eV, and without phonons nothing is absorbed between the two.", "The transition across r²SCAN's least direct gap, at Γ, is forbidden or nearly so: its Kane energy 2|p|²/m is under 0.01 eV. No transition at that point up to 3.0 eV higher has a mean Kane energy of 1 eV.", "Direct absorption that is under 1 per μm, but can still matter in a thick piece, begins at the least direct gap of 4.38 eV.", "Some polarisation reaches 1 per μm at 4.90 eV, and at 5.41 eV all of them do, a spread of 0.51 eV. The first polarisation lies at 25° from c and the last along a, 73° apart.", "Up to 11 eV, the mean ε₂, smoothed by 0.1 eV, has peaks of 0.58 at 6.3 eV, 0.55 at 7.1 eV and 3.1 at 9.9 eV."]}, "run_times": {"this_property": ["HSE06 single point with band energies (12 atoms, 54 k-points, bands at 6 k-points): 17 s on 16 vCPUs (AMD EPYC).", "r²SCAN single point with independent-particle optics (12 atoms, 90 k-points, 105 bands, k·p interpolation between the k-points): 57 s on 4 vCPUs (AMD EPYC).", "r²SCAN single point with independent-particle optics (12 atoms, 90 k-points, 1 k-point for the optics, 30 empty bands): 16 s on 4 vCPUs (AMD EPYC).", "Together these used 9.4 vCPU-minutes."]}}